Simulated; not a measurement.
{"formula": "BaCaIr2Si2", "space_group": "P4mm", "property": "plasma frequency and Fermi velocity", "method": {"name": "r²SCAN+rVV10", "program": "The DFT code and BoltzTraP2 26.3.1", "known_error": "In our tests on 28 metals, its plasma frequencies missed the measured ones by 13% in the median and were mostly too high, most of all in the magnets Fe and FeSn, at 1.7 and 2.6 times the measured."}, "notes": ["BoltzTraP2 interpolated the bands from 147 irreducible k-points. The sums over the Fermi surface are at 300 K, without spin–orbit coupling. The plasma frequency is Drude's, unscreened. All electrons are taken to have one mean free path λ, which isn't calculated. Correlations that make electrons heavier are left out.", "These are the figures of the magnetic order that is given, and can change much with that order."], "caution": "The crystal's structure or ground state is in some doubt; see the notes after the results.", "values": {"plasma_frequency_eV": 2.9, "rms_fermi_velocity_1e5_m_per_s": 3.96, "resistivity_times_mean_free_path_1e-16_ohm_m2": 25.1, "lowest_plasma_frequency_eV": 2.86, "highest_plasma_frequency_eV": 2.98, "resistivity_times_mean_free_path_along_best_axis_1e-16_ohm_m2": 24.2, "resistivity_times_mean_free_path_along_worst_axis_1e-16_ohm_m2": 25.5, "spin_polarisation_of_current_percent": -11}, "structure": {"cell": {"a": 4.091, "c": 8.419}, "sites": [["Ba", "1a", 0, 0, 0], ["Ca", "1b", 0.5, 0.5, 0.3781], ["Ir", "2c", 0.5, 0, 0.6549], ["Si", "1a", 0, 0, 0.5048], ["Si", "1b", 0.5, 0.5, 0.8011]], "relaxed_in": "r²SCAN+rVV10", "starting_structure": "a calculated one from the Open Quantum Materials Database"}, "ground_state": {"method": "r²SCAN+rVV10", "program": "dft", "energy_above_hull_meV_per_atom": 30, "magnetic_order": "ferromagnetic", "kind_of_order_is_decided_in_this_method": false}, "notes_on_the_results": {"notes": ["The plasma frequency is 2.86 eV in the ab plane and 2.98 along c, with a root mean square of 2.90.", "The resistivity times λ is 25.5 × 10⁻¹⁶ Ω m² in the ab plane and 24.2 along c, with a harmonic mean of 25.1.", "The mean plasma frequency is 1.93 eV for the majority spin and 2.17 eV for the minority spin, which add in squares. In these sums the two spins have 0.17 and 0.31 states per eV and atom, with root-mean-square velocities of 4.46 and 3.66 × 10⁵ m/s. With one relaxation time, the current's spin polarisation is 11%, in favour of the minority spin.", "The remaining notes are on the crystal's structure and ground state.", "The magnetic order is undecided, since no order with opposed spins was tried. DFT often gives a metal weak moments that the real one lacks, so this one's may not be real."]}, "run_times": {"this_property": ["r²SCAN+rVV10 single point with band energies, 3 runs (6 atoms, 576 k-points, spin-polarised): from 12 s (bands at 65 k-points) to 32 s (bands at 320 k-points) on 16 vCPUs (AMD EPYC), summing to 67 s.", "BoltzTraP2, band interpolation and Boltzmann transport, 2 runs (6 atoms, 9 bands): 5 s (65 irreducible k-points) and 5 s (147 irreducible k-points) on 4 vCPUs (Intel Xeon).", "Together these used 19 vCPU-minutes."]}}